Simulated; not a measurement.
{"formula": "Ca3Cu2O5", "space_group": "Immm", "property": "lattice thermal conductivity", "of": {"temperature_K": 600}, "method": {"name": "the phonons' Boltzmann equation with three-phonon, four-phonon and isotope scattering but none by spins, and wave-like tunnelling between branches, on forces from r²SCAN", "program": "The DFT code, phono3py 4.13 and FourPhonon 1.3, with our own scripts for the force constants", "known_error": "In our test of r²SCAN near 300 K on 7 crystals with such strongly damped phonons, it was typically a factor of 1.4 from the measured value, and mostly too low. None of those was a metal or a magnet, or held hydrogen."}, "notes": ["The crystal is taken as perfectly ordered, and any mixing of its elements on one kind of site, as in a solid solution, would usually lower the conductivity, and greatly if their masses differ widely.", "The conductivity is a mean over directions, for the perfect lattice as it is at 0 K, whether or not that survives to this temperature.", "The force constants were fitted to the forces in 64 randomly displaced supercells, with Born charges found by perturbation theory with PBEsol+U, on the crystal as relaxed in that, with a U of 7 eV on Cu.", "The strongest bonds set the cubic forces' share, which says little of a loosely held atom.", "The carriers' medians are weighted by the heat that each mode carries, and that of the free path needn't be the product of the other two. These medians follow whichever modes still carry the heat, so more scattering can raise them.", "Branches are counted from the lowest at each wavevector.", "The phonons' mesh has 858 wavevectors, and a listed mode's share of the heat is that of all its equivalent wavevectors together. The modes nearest Γ also stand for the longer waves that the mesh misses, so their shares, and those of the lowest frequencies, depend on the mesh. The four-phonon rates are sampled at random, so the lifetime and share of a mode that is scattered mostly that way can be far off.", "Tunnelling between branches is in the conductivity, and is left out of the shares of the heat and of the medians.", "The grains' walls are taken to scatter every phonon. The values by axis within one grain have the bulk crystal's tunnelling.", "An element's sites are numbered in the order in which the structure lists them.", "The heat capacity and the diffusivity too are the vibrations' alone.", "Wavevectors q are in the reciprocal axes of the conventional cell.", "The remaining notes are on the crystal's structure and ground state.", "r²SCAN can choose the wrong magnetic order, or give one to a crystal that really has none."], "caution": "Some of these results are doubtful; see the notes after them.", "structure": {"cell": {"a": 3.215, "b": 3.801, "c": 19.801}, "sites": [["Ca", "2a", 0, 0, 0], ["Ca", "4i", 0, 0, 0.188], ["Cu", "4i", 0, 0, 0.4024], ["O", "2c", 0.5, 0.5, 0], ["O", "4i", 0, 0, 0.3046], ["O", "4j", 0.5, 0, 0.0961]], "relaxed_in": "r²SCAN", "starting_structure": "a calculated one, made by putting other elements into a structure from the Materials Project or the Crystallography Open Database and relaxing it with the learned potential PET-OMat"}, "values": {"conductivity_W_per_m_K": 3.9, "conductivity_by_axis_W_per_m_K": {"a": 3.5, "b": 4.6, "c": 3.6}, "isotopically_pure_conductivity_W_per_m_K": 3.9, "conductivity_in_100_nm_grains_W_per_m_K": 3.4, "conductivity_by_axis_within_one_100_nm_grain_W_per_m_K": {"a": 3.4, "b": 4.0, "c": 2.8}, "frequency_below_which_heat_is_carried_in_100_nm_grains_cm-1": {"50%": 130, "90%": 306}, "percent_of_heat_by_the_lowest_three_branches_in_100_nm_grains": 49, "lattice_thermal_diffusivity_mm2_per_s": 1.2, "isochoric_heat_capacity_MJ_per_m3_K": 3.25, "heat_carriers": {"median_free_path_nm": 4.9, "median_speed_km_per_s": 3.8, "median_lifetime_ps": 1.5, "percent_of_heat_capacity_that_carries_half_the_heat": 1.9}, "frequency_below_which_heat_is_carried_cm-1": {"50%": 115, "90%": 288}, "percent_of_heat_by_frequency_cm-1": {"0 to 50": 19, "50 to 100": 26, "100 to 150": 19, "150 to 200": 12, "200 to 250": 9, "250 to 300": 5, "300 to 350": 3, "350 to 400": 1, "400 to 450": 1, "over 450": 5}, "percent_of_heat_by_branch": {"1": 11, "2": 28, "3": 17, "4": 5, "5": 6, "6": 4, "7 to 30": 28}, "modes_that_carry_the_most_heat": [{"branch": 2, "at": "q = (0, 0, 1/3)", "equivalent_wavevectors": 2, "frequency_cm-1": 29, "speed_km_per_s": 5.2, "lifetime_ps": 79, "percent_of_heat": 6.9}, {"branch": 2, "at": "q = (0, 1/11, 0)", "equivalent_wavevectors": 2, "frequency_cm-1": 40, "speed_km_per_s": 5.1, "lifetime_ps": 36, "percent_of_heat": 5.0}, {"branch": 3, "at": "q = (0, 1/11, 1/3)", "equivalent_wavevectors": 4, "frequency_cm-1": 83, "speed_km_per_s": 8.3, "lifetime_ps": 4.2, "percent_of_heat": 2.4}, {"branch": 3, "at": "q = (1/13, 1/11, 1/3)", "equivalent_wavevectors": 8, "frequency_cm-1": 88, "speed_km_per_s": 7.5, "lifetime_ps": 2.3, "percent_of_heat": 1.9}, {"branch": 3, "at": "q = (0, 0, 1/3)", "equivalent_wavevectors": 2, "frequency_cm-1": 45, "speed_km_per_s": 8.0, "lifetime_ps": 7.0, "percent_of_heat": 1.4}, {"branch": 2, "at": "q = (1/13, 1/11, 1/3)", "equivalent_wavevectors": 8, "frequency_cm-1": 55, "speed_km_per_s": 4.6, "lifetime_ps": 4.2, "percent_of_heat": 1.4}, {"branch": 3, "at": "q = (0, 1/11, 0)", "equivalent_wavevectors": 2, "frequency_cm-1": 65, "speed_km_per_s": 8.0, "lifetime_ps": 3.7, "percent_of_heat": 1.3}, {"branch": 3, "at": "q = (1/13, 0, 0)", "equivalent_wavevectors": 2, "frequency_cm-1": 51, "speed_km_per_s": 6.0, "lifetime_ps": 6.3, "percent_of_heat": 1.2}], "heat_capacity_weighted_anharmonic_linewidth_percent_of_frequency": 5.8, "cubic_forces_at_classical_thermal_displacements_percent_of_harmonic": 22, "four_phonon_percent_of_heat_carrying_phonons_scattering": 18, "tunnelling_percent_of_conductivity": 19}, "ground_state": {"method": "r²SCAN", "program": "dft", "energy_above_hull_meV_per_atom": 4, "magnetic_order": "antiferromagnetic"}, "notes_on_the_results": {"notes": ["The forces are those of the antiferromagnetic state that was calculated, at 0 K. Its spins then have less symmetry than the crystal, so the fit averages the force constants over their domains, and misses the harmonic forces by 1.1%. Heat that the spins carry is left out, and so is their scattering of phonons. That scattering would lower the lattice's part, above all where the spins are disordered. In our test at 300 K, MnF₂, MnO and MnTe, and NiO and Fe₂O₃ with a U, came out at 0.7 to 1.4 times their measured conductivities, but Cr₂O₃ at 3.4 times.", "The conductivity would be 23% higher without four-phonon scattering, and 2% lower in the relaxation-time approximation.", "Our own correction for the longest sound waves, which phono3py's mesh samples poorly, gives 8% of the conductivity.", "Tunnelling isn't calculated again for the mean values without four-phonon scattering, with one isotope of each element and in grains, but is held at 0.73 W/(m K).", "By the fitted force constants, the lowest optical mode at Γ is 93 cm⁻¹, moving the atoms mostly along a, with 58% of its kinetic energy on O (43% on O1 and 12% on O2) and 41% on Ca (22% on Ca1 and 19% on Ca2); and the lowest mode of the waves that double the cell, at the zone-boundary point q = (0, 0, 1), is 49 cm⁻¹, moving the atoms mostly along a, with 42% of its kinetic energy on Cu, 31% on Ca (24% on Ca1) and 27% on O (17% on O1).", "At 600 K its phonons are strongly damped. Heat then also shifts their frequencies, which is left out, and can change the value by a third or more.", "A separate calculation of its harmonic spectrum, by frozen waves, found no imaginary mode at its own wavevectors.", "The remaining notes are on the crystal's structure and ground state.", "Without a U, the gap in r²SCAN of a compound with moments on an open d shell can be several times too narrow."]}, "run_times": {"this_property": ["Drawing of randomly displaced supercells: 2 s on 4 vCPUs (AMD EPYC).", "r²SCAN single point, 68 runs (spin-polarised): from 27 s (60 atoms, 12 k-points) to 2.6 min (100 atoms, 18 k-points) on 16 vCPUs (AMD EPYC), summing to 61 min.", "PBEsol+U single point, 4 runs (20 atoms, spin-polarised): from 9 s (36 k-points, light settings) to 16 s (48 k-points) on 4 vCPUs (AMD EPYC), summing to 51 s.", "PBEsol+U single point (20 atoms, 160 k-points, spin-polarised): 16 s on 16 vCPUs (AMD EPYC).", "PBEsol+U search for the lowest filling of the orbitals, 2 runs (20 atoms, 12 k-points, spin-polarised, light settings): 7 to 9 s each on 4 vCPUs (AMD EPYC).", "PBEsol+U relaxation (20 atoms, 48 k-points, spin-polarised, 6 steps): 18 s on 16 vCPUs (AMD EPYC).", "PBEsol+U single point with band energies, 4 runs (20 atoms, 160 k-points, spin-polarised): from 13 s (bands at 17 k-points) to 34 s (bands at 118 k-points) on 16 vCPUs (AMD EPYC), summing to 93 s.", "PBEsol+U DFPT permittivity and Born charges with their ground state (20 atoms, 100 k-points, 448-point k-mesh for the field's response in a reduced basis, spin-polarised): 14 min on 32 vCPUs (AMD EPYC).", "phono3py and FourPhonon, phonon Boltzmann transport with three-phonon scattering and randomly sampled four-phonon processes, after a fit of force constants to given forces (10 atoms, 858 three-phonon q-points): 3.3 min on 16 vCPUs (Intel Xeon).", "Together these used 25 vCPU-hours."]}}